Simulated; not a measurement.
{"material": "amorphous Al₅₈Zr₄₂ oxynitride with 47% N", "nominal_atomic_percent": {"Al": 24.32, "N": 27.29, "O": 30.77, "Zr": 17.61}, "how_its_cells_were_made": "The learned potential PET-MAD-S 1.6 cooled 6 melts of about 99 atoms (starting temperature 3600 to 4100 K) at 79 to 91 K/ps, with its pressure corrected to DFT's, to 45% of their starting temperature, and then to 300 K in a few ps. VASP, in r²SCAN+rVV10 without spin, then relaxed each glass's atoms and volume at 0 K. Springs kept the hot anions from pairing. So fast a quench leaves more disorder than a real glass has, and the composition may really crystallise or unmix.", "cell": "Number 4 of 6. One cell's values scatter about the glass's.", "atoms_in_the_cell": {"Al": 23, "N": 27, "O": 30, "Zr": 18}, "structure": {"method": "A learned potential's quench, last relaxed in r²SCAN+rVV10 by our DFT code.", "cubic_cell_side_angstrom": 10.49, "positions_angstrom": {"Al": [[1.58, 0.42, 6.56], [1.19, 7.87, 0.07], [9.81, 2.05, 1.15], [3.83, 0.3, 8.55], [9.65, 4.55, 6.9], [4.84, 7.18, 4.99], [4.13, 7.83, 1.97], [9.76, 0.86, 4.51], [0.77, 0.49, 9.89], [1.51, 0.2, 1.99], [6.3, 9.23, 3.3], [4.69, 5.7, 7.29], [8.73, 2.32, 9.19], [10.26, 4.97, 9.76], [9.27, 3.99, 3.49], [7.56, 6.03, 8.82], [6.87, 4.58, 5.5], [1.01, 8.48, 4.63], [10.29, 7.3, 7.86], [8.18, 2.1, 6.27], [8.49, 9.71, 9.45], [4.88, 4.85, 3.04], [2.12, 3.22, 10.4]], "N": [[10.34, 0.7, 6.23], [10.41, 6.38, 0.46], [4.08, 6.71, 8.77], [2.66, 1.71, 5.72], [1.2, 1.87, 0.69], [3.42, 6.61, 6.05], [9.35, 0.83, 10.03], [3.07, 1.15, 2.52], [4.43, 9.23, 7.64], [0.6, 4.36, 3.55], [4.6, 10.26, 10.15], [2.33, 4.44, 1.26], [8.46, 2.93, 2.19], [10.43, 7.59, 6.03], [6.56, 3.01, 6.37], [5.22, 8.95, 4.87], [7.82, 0.52, 5.34], [1.97, 0.71, 8.38], [5.28, 1.06, 4.51], [9.36, 5.73, 8.27], [3.85, 4.0, 7.05], [5.27, 4.64, 1.29], [2.62, 7.19, 1.13], [10.33, 0.93, 2.72], [0.8, 9.57, 0.64], [3.43, 4.09, 3.97], [3.77, 2.75, 9.65]], "O": [[5.23, 7.33, 0.68], [8.59, 5.13, 5.55], [8.95, 2.65, 4.7], [7.69, 5.53, 0.05], [7.5, 10.44, 2.7], [4.73, 9.41, 2.44], [10.01, 7.6, 2.69], [9.64, 8.85, 8.41], [9.43, 3.49, 10.33], [8.37, 8.78, 0.52], [4.64, 6.64, 3.3], [9.08, 2.95, 7.56], [8.48, 5.54, 3.0], [7.12, 7.72, 8.83], [7.49, 7.93, 3.0], [9.78, 9.38, 4.33], [1.24, 4.08, 9.12], [7.68, 8.23, 5.76], [6.17, 3.97, 3.95], [2.17, 9.36, 5.82], [7.56, 10.32, 7.97], [1.33, 7.54, 8.78], [7.02, 2.63, 9.58], [6.02, 1.98, 1.74], [5.88, 5.99, 5.84], [6.16, 5.05, 8.29], [4.9, 1.26, 7.44], [0.87, 4.29, 6.5], [1.69, 6.89, 3.99], [1.84, 9.46, 3.32]], "Zr": [[1.13, 6.04, 2.16], [4.46, 2.74, 5.34], [3.9, 5.68, 0.17], [7.05, 3.67, 0.91], [9.4, 9.58, 2.19], [8.8, 7.15, 4.57], [5.47, 3.04, 8.31], [9.07, 9.56, 6.53], [2.0, 3.03, 2.75], [2.88, 7.96, 7.43], [2.08, 5.24, 5.12], [7.08, 1.75, 3.57], [8.44, 6.84, 1.37], [3.55, 10.36, 4.19], [6.02, 10.27, 6.28], [2.21, 2.95, 7.55], [5.33, 8.36, 9.39], [4.38, 1.32, 0.87]]}}, "density": {"method": "The volume that VASP's r²SCAN+rVV10 gave after the learned potential's quench.", "known_error": "It was 4% from the measured density (root mean square) in 45 oxide glasses and dense films.", "g_per_cm3": 4.49}, "thermal_conductivity": {"method": "Calculated by the harmonic theory of Allen and Feldman, in r²SCAN+rVV10 without spin, by our plane-wave PAW DFT code. That relaxed the cell's atoms again at its volume, to 0.003 eV/Å, and found its force constants by perturbation theory, at 500 eV and Γ. They were interpolated to 4×4×4 wavevectors, with the long-ranged forces of the Born charges. A mode's diffusivity sums its couplings to the others by the heat flux, and we gave that sum's delta function a Gaussian's standard deviation of 1.4 meV, which is four spacings of the lower half of the modes. The modes have Bose–Einstein statistics, and the structure is frozen at every temperature. Anharmonicity, the long free paths of sound waves, any electrons' heat and a film's interfaces are left out.", "known_error": "It usually reads low, and it failed its check on films. For about 55 bulk oxide glasses at room temperature, it gave a median 0.8 of the measured value, and 0.65 to 1.1 for eight in ten. About a quarter of those were measured as diffusivities, which we multiplied by our own heat capacities. For 19 oxide and nitride films the median was 0.8 too, but that range was 0.5 to 1.6, and it predicted the changes between one laboratory's films no better than assuming none. In–Zn and In–Ga–Zn oxides read 0.45 to 0.75, and no oxide of Hf or Zr could be checked. Other temperatures are nearly unchecked, and the cold values can be much lower still, as Si₃N₄'s was at 100 K.", "at_300_k_w_per_m_k": 1.07, "along_x_y_and_z_at_300_k_w_per_m_k": [0.95, 1.15, 1.1], "by_temperature_w_per_m_k": {"100 K": 0.453, "150 K": 0.676, "200 K": 0.847, "250 K": 0.974, "300 K": 1.07, "400 K": 1.19, "500 K": 1.25, "600 K": 1.29}}, "dielectric_response": {"method": "Perturbation theory in r²SCAN+rVV10 by our DFT code, on a shifted 2×2×2 mesh, with the ions' part from the harmonic modes at Γ. One soft mode can dominate that part in a cell.", "known_error": "These weren't themselves checked against measurements. In 356 oxide cells both constants were a median 2% above those of a method in VASP, whose static constant erred by about 25% against measured oxides. That one was 1.6 to 1.8 times too high for five of nine films with much La or Zr, and only 0.4 to 0.6 of the four highest measured constants, those of Nb₂O₅, SrTa₂O₆, LaLuO₃ and a bismuth borate.", "electronic_dielectric_constant": 5.08, "static_dielectric_constant": 19.0, "mean_born_charges_e": {"Al": 2.84, "N": -2.91, "O": -2.4, "Zr": 4.73}}, "run_times": ["r²SCAN+rVV10 relaxation, perturbation theory with a field and Allen–Feldman sums in our DFT code (98 atoms): 382 s on 16 vCPUs (AMD EPYC)."]}